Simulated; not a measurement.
{"material": "Ir(111) on Nb₂O₅(110) (B-type pentoxide structure)", "family": "metal films on oxides and halides", "design": {"metal": "Ir(111)", "substrate": "Nb2O5(110)"}, "interface": "Ir(111) on Nb₂O₅(110) (B-type pentoxide structure)", "metal_structure": "fcc", "model": "A clean film on a clean face, at 0 K. It is strained to a common cell with at least six of its atoms to a layer, and never to a smaller one or a multiple of that, even where the two lattices match, so it usually meets the face at many different sites. The work of adhesion is the work to part them, or twice the metal's surface energy if that is less. The contact angle follows from it by the Young–Dupré equation.", "method": "r²SCAN+rVV10 with PAW at 450 eV, in the DFT code. The learned potential PET-MAD searched for the face's reconstruction and the film's placing, and DFT relaxed the lowest that it found, with the ceramic's lower half held and the film's outer layers rigid. There is no dipole correction. Each material's crystal and surface energy, and an insulator's band edges, were calculated once beforehand, and aren't among this design's timed runs.", "check_against_measurements": {"summary": "The work of adhesion was compared with published wetting, mostly read at second hand (Harding 1970, Ogino 1973, Li 1992, Gladkikh 2015, and others). Nearly all is of liquid drops, whose works were divided by 0.78, the median ratio of the liquids' measured tensions to the calculated surface energies. On 46 pairs, changes were 0.73 J/m² off, against 0.84 for predicting none, but changes of substrate alone were no better than predicting none, and Fe, Co and Ni on silica came out about 1 J/m² too low. So the least change is supported only for a change of metal. A single contact angle, fitted to all pairs, does better, at 0.60. Pairs that reacted in the laboratory were left out, though some are allowed here, such as Ti on MgO. The angle was not scored, and the height and the barrier are unchecked. Three pairs that were found later, on Y₂O₃ and BaTiO₃, were missed by 0.4 to 0.6 J/m², and leave those figures nearly as they are. Only 16 of the listed crystals were compared, so the rest are unchecked, as are films of Sb, Bi and compounds.", "properties": {"work of adhesion": {"bar": "missed, with an error in a change of 0.73 J/m² where at most 0.45 was allowed, and 73% of signs right where 80% were needed", "least_change_taken_as_resolved": "0.8 J/m²"}}, "failed": {"a work of adhesion's change between two substrates": "an error in a change of 0.68 J/m², against a bar of 0.45 and 0.60 for predicting no change"}}, "warnings": ["There is no Hubbard U, and no spin unless the metal is a magnet, so electrons that pass to the oxide's cations are poorly described."], "work_of_adhesion_J_per_m2": 1.28, "work_to_part_J_per_m2": 1.28, "work_to_part_before_sides_relax_J_per_m2": 1.78, "work_to_part_by_PET_MAD_J_per_m2": 0.89, "contact_angle_degrees": 124, "metal_surface_energy_J_per_m2": 2.91, "ceramic_surface_energy_mean_of_both_faces_J_per_m2": 1.24, "first_layer_above_highest_ceramic_atom_angstrom": 2.12, "first_layer_to_nearest_ceramic_atom": {"Ir–O": {"least_angstrom": 2.1, "mean_angstrom": 2.85}, "Ir–Nb": {"least_angstrom": 2.76, "mean_angstrom": 3.4}}, "in_the_top_angstrom_of_a_cell_of_the_bare_face": "2 O and 1 Nb", "area_angstrom2": 36.8, "film_principal_strains": [0.0278, -0.0628], "angle_as_laid_between_film_shortest_in_plane_bond_and_face_shortest_repeat_degrees": 0.0, "k_mesh": [5, 4, 1], "electron_barrier_with_HSE06_edges_eV": 1.5, "ceramic_HSE06_gap_on_its_mesh_eV": 4.18, "barrier_range_over_the_middle_atoms_eV": 0.71, "barrier_definition": "The bulk's HSE06 conduction edge, lined up on the electrostatic potential at the slab's middle atoms, less the slab's r²SCAN+rVV10 Fermi level. The range is the span of those atoms' line-ups. That span is between single sites of a thin, relaxed slab, and isn't the mean's error. In 173 test designs the innermost atoms alone moved the mean by at most about 0.25 eV.", "bulk_HSE06_and_r2SCAN_edges_seconds_on_16_CPUs": 34, "crystals": ["Nb₂O₅ is indexed in C2/c, with a = 12.775 Å, b = 4.868 Å, c = 5.549 Å, β = 105.1°, as DFT relaxed it. It started from the Crystallography Open Database's entry 1528678, which PET-MAD relaxed first."], "structure_relaxed_by_PET_MAD": {"cell_angstrom": [[5.549, 0.0, 0.0], [-1.66, 6.631, 0.0], [0.0, 0.0, 28.231]], "elements": ["O", "Nb", "O", "O", "O", "Nb", "O", "O", "Nb", "O", "O", "O", "Nb", "O", "O", "Nb", "O", "O", "O", "Nb", "O", "O", "Nb", "O", "O", "O", "Nb", "O", "Ir", "Ir", "Ir", "Ir", "Ir", "Ir", "Ir", "Ir", "Ir", "Ir", "Ir", "Ir", "Ir", "Ir", "Ir", "Ir", "Ir", "Ir", "Ir", "Ir", "Ir", "Ir", "Ir", "Ir"], "positions_angstrom": [[-0.349, 4.59, 5.5], [0.198, 2.82, 6.123], [0.238, 0.98, 5.635], [2.701, 0.565, 6.574], [1.877, 3.055, 6.653], [-0.657, 6.073, 6.728], [4.564, 2.692, 7.504], [3.436, 5.454, 7.614], [2.927, 1.779, 7.975], [0.596, 5.135, 8.11], [1.062, 0.92, 8.455], [3.86, 0.566, 9.093], [2.033, 5.09, 9.238], [2.501, 3.235, 9.247], [-0.224, 2.919, 10.287], [0.116, 1.127, 10.172], [3.902, 5.537, 10.306], [1.176, 5.258, 10.981], [1.661, 1.094, 11.228], [-0.736, 4.423, 11.525], [4.42, 0.772, 11.756], [3.341, 3.477, 12.28], [2.824, 0.201, 12.465], [0.503, 3.224, 12.922], [-0.468, 5.668, 12.87], [2.057, 5.452, 13.802], [2.08, 3.494, 13.676], [2.489, 1.411, 13.95], [3.577, 3.248, 16.159], [6.236, 3.225, 16.165], [4.814, 5.456, 16.113], [4.995, 1.025, 16.157], [7.598, 5.423, 15.881], [7.802, 1.035, 16.008], [3.599, 1.735, 18.338], [6.393, 1.718, 18.323], [4.893, 3.967, 18.375], [3.401, 6.15, 18.309], [7.657, 3.954, 18.298], [6.216, 6.165, 18.237], [3.674, 0.222, 20.517], [6.448, 0.222, 20.517], [4.97, 2.432, 20.517], [3.492, 4.643, 20.517], [7.745, 2.432, 20.517], [6.266, 4.643, 20.517], [3.553, 3.169, 22.731], [6.327, 3.169, 22.731], [4.849, 5.379, 22.731], [5.031, 0.959, 22.731], [7.623, 5.379, 22.731], [7.805, 0.959, 22.731]]}, "structure_relaxed_by_DFT": {"cell_angstrom": [[5.549, 0.0, 0.0], [-1.66, 6.631, 0.0], [0.0, 0.0, 28.231]], "elements": ["O", "Nb", "O", "O", "O", "Nb", "O", "O", "Nb", "O", "O", "O", "Nb", "O", "O", "Nb", "O", "O", "O", "Nb", "O", "O", "Nb", "O", "O", "O", "Nb", "O", "Ir", "Ir", "Ir", "Ir", "Ir", "Ir", "Ir", "Ir", "Ir", "Ir", "Ir", "Ir", "Ir", "Ir", "Ir", "Ir", "Ir", "Ir", "Ir", "Ir", "Ir", "Ir", "Ir", "Ir"], "positions_angstrom": [[-0.349, 4.59, 5.5], [0.198, 2.82, 6.123], [0.238, 0.98, 5.635], [2.701, 0.565, 6.574], [1.877, 3.055, 6.653], [-0.657, 6.073, 6.728], [4.564, 2.692, 7.504], [3.436, 5.454, 7.614], [2.927, 1.779, 7.975], [0.596, 5.135, 8.11], [1.062, 0.92, 8.455], [3.86, 0.566, 9.093], [2.033, 5.09, 9.238], [2.501, 3.235, 9.247], [-0.226, 2.914, 10.248], [0.122, 1.115, 10.174], [3.889, 5.533, 10.29], [1.164, 5.242, 10.958], [1.647, 1.056, 11.224], [-0.763, 4.387, 11.515], [4.391, 0.769, 11.728], [3.311, 3.462, 12.241], [2.838, 0.13, 12.467], [0.455, 3.202, 12.842], [-0.5, 5.643, 12.854], [2.029, 5.418, 13.759], [2.026, 3.426, 13.63], [2.439, 1.396, 13.874], [3.6, 3.346, 16.026], [6.226, 3.337, 16.037], [4.817, 5.55, 16.023], [5.009, 1.134, 16.04], [7.622, 5.533, 15.876], [7.802, 1.14, 15.946], [3.601, 1.835, 18.224], [6.398, 1.819, 18.217], [4.9, 4.058, 18.279], [3.406, 6.242, 18.178], [7.67, 4.038, 18.189], [6.218, 6.253, 18.154], [3.692, 0.315, 20.415], [6.466, 0.315, 20.415], [4.988, 2.525, 20.415], [3.51, 4.735, 20.415], [7.762, 2.525, 20.415], [6.284, 4.735, 20.415], [3.571, 3.262, 22.629], [6.345, 3.262, 22.629], [4.867, 5.472, 22.629], [5.049, 1.052, 22.629], [7.641, 5.472, 22.629], [7.823, 1.052, 22.629]]}, "run_times": ["search of a film's placings with PET-MAD (52 atoms): 43 s on 16 vCPUs (AMD EPYC).", "r²SCAN+rVV10 relaxation of a slab, 5 runs (24 to 52 atoms): 15 to 124 s each on 16 vCPUs (AMD EPYC).", "r²SCAN+rVV10 levels of a slab (52 atoms): 34 s on 16 vCPUs (AMD EPYC)."]}